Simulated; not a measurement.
{"formula": "KNaBeH4", "space_group": "P6_3", "property": "effective masses", "method": {"name": "r²SCAN without spin–orbit coupling or phonons, as the bare bands' conductivity masses, averaged over each edge's carriers at 300 K", "program": "The DFT code and BoltzTraP2 26.3.1", "known_error": "In our tests against HSE06 with spin–orbit coupling, r²SCAN's mean masses were 8% off for the electrons of 12 semiconductors and 13% off for the holes of nine, which were mostly too light."}, "notes": ["A carrier's mass is the harmonic mean over directions.", "The distance to the next band is the least at one k-point, among the states within 0.1 eV of the edge.", "The remaining notes are on the crystal's structure and ground state.", "The gap in r²SCAN is typically 20 to 30% too narrow, by our tests."], "structure": {"cell": {"a": 5.089, "c": 8.713}, "sites": [["K", "2a", 0, 0, 0], ["Na", "2b", "1/3", "2/3", 0.2241], ["Be", "2b", "1/3", "2/3", 0.8045], ["H", "2b", "1/3", "2/3", 0.9718], ["H", "6c", 0.1185, 0.7511, 0.7514]], "relaxed_in": "r²SCAN", "starting_structure": "a calculated one, made by putting other elements into a structure from the Materials Project or the Crystallography Open Database and relaxing it with the learned potential PET-OMat"}, "values": {"electron_mass_mₑ": 1.0, "electron_masses_by_direction_mₑ": {"in the ab plane": 0.96, "along c": 1.1}, "electron_density_of_states_mass_mₑ": 3.1, "effective_density_of_conduction_states_at_300_K_per_cm3": 1.3e+20, "conduction_bottom_at": "M", "distance_to_the_next_conduction_band_eV": 0.35, "hole_mass_mₑ": 3.0, "hole_masses_by_direction_mₑ": {"in the ab plane": 2.6, "along c": 4.2}, "hole_density_of_states_mass_mₑ": 4.3, "effective_density_of_valence_states_at_300_K_per_cm3": 2.2e+20, "valence_top_at": "Γ", "distance_to_the_next_valence_band_eV": 0.0}, "ground_state": {"method": "r²SCAN", "program": "dft", "energy_above_hull_meV_per_atom": 29, "magnetic_order": "none"}, "notes_on_the_results": {"notes": ["Two bands meet at the valence top, to within 5 meV."]}, "run_times": {"this_property": ["r²SCAN single point with band energies (14 atoms, 75 k-points, bands at 36 k-points): 5 s on 4 vCPUs (AMD EPYC).", "r²SCAN single point with band energies, 4 runs (14 atoms, 75 k-points): from 6 s (bands at 212 k-points) to 14 s (bands at 320 k-points) on 16 vCPUs, summing to 37 s.", "BoltzTraP2, band interpolation and Boltzmann transport (14 atoms, 7 bands, 459 irreducible k-points): 7 s on 4 vCPUs (AMD EPYC).", "Together these used 11 vCPU-minutes."]}}